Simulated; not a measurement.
{"formula": "CaPd3Ga5", "space_group": "Cmcm", "property": "optical response and colour of a metal", "method": {"name": "r²SCAN", "program": "dft", "known_error": "In our tests on 21 metals, its reflectance near 633 nm missed the measured one by 4 percentage points in the median, but by 19 to 28 in copper, TiN and AuAl₂, and in an earlier test by 38 in VN."}, "notes": ["The spectrum is that of independent particles, without local fields or spin–orbit coupling. The free electrons' damping isn't calculated, but taken as 0.1 eV. The transitions between bands are smeared by 0.1 eV, and their lifetimes, which would smooth peaks and dips, are left out.", "A reflectance is a flat surface's at normal incidence, and the colour is that of its mirror reflection in daylight. They and ε are means over polarisations. The film is free-standing and has that mean ε, and the sunlight is AM1.5G. The sphere is far smaller than the wavelength, and a value for a range is a mean over photon energy.", "The lowest plasmon is taken as the first energy at which ε₁ rises through zero with an ε₂ under 2, or under 5 if that zero is sharp. The strongest peak of energy loss can lie far higher. Over 8 eV ε₁ often grazes zero, so the plasmon can be many eV wide, and another zero could have counted. Its energy hasn't been tested against measurement."], "values": {"unscreened_plasma_energy_of_free_electrons_eV": 4.22, "least_unscreened_plasma_energy_over_polarisations_eV": 2.8, "polarisation_of_plasmon_and_onset": "along a", "lowest_plasmon_eV": 13.75, "interband_onset_eV": null, "reflectance_percent": {"450 nm": 52, "550 nm": 57, "633 nm": 64, "650 nm": 65}, "permittivity_at_633_nm": {"ε1": -8.8, "ε2": 16}, "interband_ε2": {"0.5 eV": 71, "0.75 eV": 58, "1 eV": 46, "1.25 eV": 35, "1.5 eV": 25, "2 eV": 15, "3 eV": 10, "5 eV": 6.1}, "plasmonic_quality_−ε1/ε2_at_633_nm": 0.56, "colour_CIELAB": {"L*": 80, "a*": 3, "b*": 6, "C*": 7}, "sunlight_absorbed_by_an_opaque_piece_percent": 35, "daylight_through_a_10_nm_film_percent": 30, "width_of_hyperbolic_range_eV": 0.0, "absorption_of_a_small_sphere_in_water_um2_per_um3": {"400 to 700 nm": 21, "700 to 1350 nm": 4.1}, "mean_interband_ε2_from_800_to_2500_nm": 47}, "structure": {"cell": {"a": 4.014, "b": 12.858, "c": 12.742}, "sites": [["Ca", "4c", 0, 0.1483, 0.25], ["Pd", "4c", 0, 0.8484, 0.25], ["Pd", "8f", 0, 0.3958, 0.5516], ["Ga", "4a", 0, 0, 0], ["Ga", "8f", 0, 0.2037, 0.5578], ["Ga", "8f", 0, 0.4302, 0.1511]], "relaxed_in": "r²SCAN", "starting_structure": "a guess, made by putting other elements into a known structure and scaling its cell"}, "ground_state": {"method": "r²SCAN", "program": "dft", "energy_above_hull_meV_per_atom": 108, "magnetic_order": "none"}, "notes_on_the_results": {"notes": ["The free electrons' plasma energy is 4.22 eV (5.2 along a, 2.8 along b and 4.3 along c). The plasmon is given for light polarised along a, where the crystal conducts best. With the transitions between bands, the lowest plasmon lies at 13.75 eV, where that polarisation's ε₁ rises through zero and ε₂, with the free electrons' part, is 0.76.", "For light polarised along a, the ε₂ of the transitions between bands is already over 1 at 0.3 eV, the lowest energy that is looked at, so no onset is given. A clear window, in which it stays under 1 just above the plasmon, is looked for only where the plasmon lies under 5 eV.", "At 633 nm, depending on the polarisation, it reflects 65% along a, 63% along b and 65% along c, a contrast of 2 points.", "The absorption of a small sphere of it in water has no strong, clear peak between 0.5 and 5 eV, but rises to 81 μm² per μm³ by 5 eV. The sphere's plasmon needs ε₁ near −3.5 and a small ε₂.", "From 0.37 eV to 1.23 eV, ε₁ is negative for one polarisation and positive for another. But to count as hyperbolic it has to be larger in size than ε₂ in both, and no such range is 0.05 eV wide. Within that stretch it comes nearest at 0.52 eV, where ε is −75 + 95i along a, 23 + 67i along b and −39 + 90i along c."]}, "run_times": {"this_property": ["r²SCAN single point with independent-particle optics (18 atoms, 192 k-points, 268 bands, k·p interpolation between the k-points): 2.3 min on 16 vCPUs (Intel Xeon)."]}}